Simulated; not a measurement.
{"formula": "AgZn4Al", "space_group": "C2/c", "property": "relaxed structure and formation energy", "method": {"name": "r²SCAN", "program": "dft", "known_error": "On alloys and other crystals with few anions or none in our tests, it missed measured formation enthalpies by 0.05 eV per atom and volumes by 1.5% on average. Its competing phases and elements may have used any of our builds. Put on one zero, their energies agreed within 0.13 meV per atom in nine of ten, but about one magnetic run in fifty ended in another state."}, "notes": ["A learned potential took the relaxation's first steps, and DFT finished it. No distortion of lower symmetry was looked for, except any that an order of spins or orbitals brings, so the crystal may be unstable against one.", "The hull is built from a list of measured and predicted phases of these elements, in the same method. Most of those were relaxed by a learned potential and then loosely by DFT, which in a few left the potential's cell as it was.", "In our tests the cohesive energies of 22 transition metals missed by 0.4 eV per atom on average, and a compound carries its elements' errors in proportion.", "The states at the Fermi level are averaged over about 0.1 eV.", "A label such as Zn1 counts that element's sites, in the structure's order.", "The formation energy is relative to fcc Ag, hcp Zn and fcc Al.", "Our list of phases has no other structure of this formula, so none was compared."], "structure": {"cell": {"a": 7.959, "b": 5.278, "c": 9.204, "beta": 106.91}, "sites": [["Ag", "4e", 0, 0.6427, 0.25], ["Zn", "8f", 0.0854, 0.2621, 0.4942], ["Zn", "8f", 0.1633, 0.1305, 0.2509], ["Al", "4c", 0.25, 0.25, 0]], "relaxed_in": "r²SCAN", "before_relaxation": {"source": "a calculated one from the Alexandria database", "space_group": "C2/c", "cell": {"a": 8.729, "b": 4.88, "c": 9.25, "beta": 106.02}, "sites": [["Ag", "4e", 0, 0.5747, 0.25], ["Zn", "8f", 0.0854, 0.2404, 0.4994], ["Zn", "8f", 0.168, 0.0776, 0.25], ["Al", "4c", 0.25, 0.25, 0]]}}, "values": {"formation_energy_eV_per_atom": 0.021, "energy_above_hull_meV_per_atom": 50, "cohesive_energy_eV_per_atom": 2.04, "band_gap_eV": 0.0, "states_at_fermi_level_per_eV_per_atom": 0.21, "unenhanced_sommerfeld_coefficient_mJ_per_K2_per_mol_of_atoms": 0.49, "density_g_per_cm3": 7.12, "volume_Å3_per_atom": 15.41, "magnetic_order": "none", "dimensions_of_bonding": 3, "is_polar": false, "nearest_neighbours_Å": {"Zn–Zn": 2.59, "Ag–Al": 2.63}, "neighbours": {"Ag": "2 Al at 2.63 Å and 10 Zn at 2.68 to 3.00 Å [anticuboctahedron]", "Zn1": "7 Zn at 2.59 to 3.10 Å, 2 Ag at 2.68 and 2.94 Å and 3 Al (1 at 2.69, 1 at 2.88 and 1 at 3.00 Å) [cuboctahedron]", "Zn2": "7 Zn at 2.59 to 3.07 Å, 2 Al at 2.67 and 2.97 Å and 3 Ag (1 at 2.68, 1 at 2.88 and 1 at 3.00 Å) [anticuboctahedron]", "Al": "2 Ag at 2.63 Å and 10 Zn at 2.67 to 3.00 Å [cuboctahedron]"}, "lowest_mixture_of_other_formulas": [{"formula": "AgZn5", "space_group": "P-62m", "share_of_atoms": 0.667, "formation_energy_eV_per_atom": -0.032, "structure_is_from": "OQMD"}, {"formula": "AgZn2", "space_group": "Fd-3m", "share_of_atoms": 0.167, "formation_energy_eV_per_atom": -0.048, "structure_is_by_analogy": true}, {"formula": "Al", "share_of_atoms": 0.167}], "energy_above_that_mixture_meV_per_atom": 50}, "notes_on_the_results": {"notes": ["No lower state came from starting with parallel spins."]}, "run_times": {"relaxation_and_ground_state": ["The learned potential PET-MAD, first guess at the structure, which DFT may not use (12 atoms): 12 s on 4 vCPUs (AMD EPYC).", "r²SCAN single point, 2 runs (12 atoms): 11 s (192 k-points, light settings) and 14 s (64 k-points, spin-polarised) on 4 vCPUs (AMD EPYC).", "r²SCAN single point, 3 runs (12 atoms): from 8 s (192 k-points, spin-polarised, light settings) to 11 s (480 k-points) on 16 vCPUs (AMD EPYC), summing to 27 s.", "r²SCAN relaxation, 3 runs (12 atoms): from 14 s (240 k-points, 6 steps) to 30 s (240 k-points, 13 steps) on 16 vCPUs (AMD EPYC), summing to 67 s.", "r²SCAN single point with band energies (12 atoms, 256 k-points, bands at 339 k-points): 15 s on 16 vCPUs (AMD EPYC).", "Together these used 32 vCPU-minutes."]}}